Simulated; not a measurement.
{"formula": "Pd6PtAg2", "space_group": "C2/m", "property": "Bader charges", "method": {"name": "r²SCAN, with Bader's analysis of the density", "program": "our DFT code", "known_error": "In our tests on over 100 crystals, our DFT code's and VASP's mean charges of an element differed by 0.01 e in the median, and by about 0.3 e at most, in perchlorates, where our DFT code's match a calculation with all the electrons."}, "notes": ["Sites are numbered by element in the order of the structure's list, and are given only where an element's atoms differ by 0.05 e or more.", "A Bader charge is not an oxidation state: in a salt it's usually smaller, and in an alloy it also counts how the atoms share the space.", "Our own script averages the atoms' charges, and gives any maximum of the density on a bond between two like atoms of a non-metal or metalloid to those atoms.", "Electrons between the atoms, as in an electride, count as an atom's unless the density has a maximum there.", "The values leave out spin–orbit coupling.", "The remaining notes are on the crystal's structure and ground state.", "The magnetic orders were compared without spin–orbit coupling, which is strong on Pt, and can change which is lowest."], "caution": "The crystal's structure or ground state is in some doubt; see the notes after the results.", "structure": {"cell": {"a": 8.809, "b": 3.948, "c": 8.404, "beta": 108.03}, "sites": [["Pd", "4i", 0.0039, 0, 0.672], ["Pd", "4i", 0.3299, 0, 0.109], ["Pd", "4i", 0.3396, 0, 0.7838], ["Pt", "2a", 0, 0, 0], ["Ag", "4i", 0.3327, 0, 0.4437]], "relaxed_in": "r²SCAN", "starting_structure": "a calculated one from the Alexandria database"}, "values": {"mean_charges_e": {"Pd": -0.01, "Pt": -0.21, "Ag": 0.13}, "charges_of_unlike_sites_e": {"Pd1": -0.06, "Pd2": 0.04, "Pd3": 0.0}, "mean_basin_volumes_Å3": {"Pd": 15.2, "Pt": 17.0, "Ag": 15.3}}, "ground_state": {"method": "r²SCAN", "program": "our DFT code", "energy_above_hull_meV_per_atom": 20, "magnetic_order": "ferromagnetic", "kind_of_order_is_decided_in_this_method": false}, "notes_on_the_results": {"notes": ["The remaining notes are on the crystal's structure and ground state.", "The magnetic order is undecided, since the lowest states are too close to rank with confidence. DFT often gives a metal weak moments that the real one lacks, so this one's may not be real.", "Spin–orbit coupling takes the ground state's largest spin moment from 0.43 to 0.22 μB."]}, "run_times": {"this_property": ["Our DFT code, r²SCAN single point with Bader charges (9 atoms, 784 k-points, spin-polarised): 52 s on 16 vCPUs (AMD EPYC)."]}}